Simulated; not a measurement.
{"formula": "Sc2Mn12Si7", "space_group": "P-6", "property": "plasma frequency and Fermi velocity", "method": {"name": "r²SCAN", "program": "The DFT code and BoltzTraP2 26.3.1", "known_error": "In our tests on 28 metals, its plasma frequencies missed the measured ones by 13% in the median and were mostly too high, most of all in the magnets Fe and FeSn, at 1.7 and 2.6 times the measured."}, "notes": ["BoltzTraP2 interpolated the bands from 252 irreducible k-points. The sums over the Fermi surface are at 300 K, without spin–orbit coupling. The plasma frequency is Drude's, unscreened. All electrons are taken to have one mean free path λ, which isn't calculated. Correlations that make electrons heavier are left out.", "These are the figures of the magnetic order that is given, and can change much with that order.", "The remaining notes are on the crystal's structure and ground state.", "r²SCAN can give a metal moments that are too large, or that the real one lacks, and can choose the wrong order.", "r²SCAN's large moments on Mn made several metals' volumes over 5% too large in our tests."], "caution": "The crystal's structure or ground state is in some doubt; see the notes after the results.", "structure": {"cell": {"a": 9.75, "c": 3.596}, "sites": [["Sc", "1a", 0, 0, 0], ["Sc", "1d", "1/3", "2/3", 0.5], ["Mn", "3j", 0.1017, 0.3822, 0], ["Mn", "3j", 0.388, 0.2157, 0], ["Mn", "3k", 0.0502, 0.7653, 0.5], ["Mn", "3k", 0.5387, 0.1103, 0.5], ["Si", "1e", "2/3", "1/3", 0], ["Si", "3j", 0.0847, 0.618, 0], ["Si", "3k", 0.2438, 0.0394, 0.5]], "relaxed_in": "r²SCAN", "starting_structure": "a calculated one from the Alexandria database"}, "values": {"plasma_frequency_eV": 1.66, "rms_fermi_velocity_1e5_m_per_s": 2.08, "resistivity_times_mean_free_path_1e-16_ohm_m2": 38.9, "lowest_plasma_frequency_eV": 1.26, "highest_plasma_frequency_eV": 2.26, "resistivity_times_mean_free_path_along_best_axis_1e-16_ohm_m2": 21.2, "resistivity_times_mean_free_path_along_worst_axis_1e-16_ohm_m2": 66.4, "spin_polarisation_of_current_percent": -6}, "ground_state": {"method": "r²SCAN", "program": "dft", "energy_above_hull_meV_per_atom": 40, "magnetic_order": "ferrimagnetic", "kind_of_order_is_decided_in_this_method": false}, "notes_on_the_results": {"notes": ["The plasma frequency is 1.26 eV in the ab plane and 2.26 along c, with a root mean square of 1.66.", "The resistivity times λ is 66.4 × 10⁻¹⁶ Ω m² in the ab plane and 21.2 along c, with a harmonic mean of 38.9.", "The mean plasma frequency is 1.14 eV for the majority spin and 1.21 eV for the minority spin, which add in squares. In these sums the two spins have 0.15 and 0.19 states per eV and atom, with root-mean-square velocities of 2.15 and 2.03 × 10⁵ m/s. With one relaxation time, the current's spin polarisation is 6%, in favour of the minority spin.", "The remaining notes are on the crystal's structure and ground state.", "The magnetic order is undecided, since the lowest states are too close to rank with confidence.", "A non-collinear magnetic order, of which none was calculated, is likely to be lower."]}, "run_times": {"this_property": ["r²SCAN single point with band energies, 5 runs (21 atoms, 540 k-points, spin-polarised): from 56 s (bands at 35 k-points) to 3.1 min (bands at 320 k-points) on 16 vCPUs (AMD EPYC), summing to 10 min.", "BoltzTraP2, band interpolation and Boltzmann transport, 3 runs (21 atoms): from 5 s (22 bands, 35 irreducible k-points) to 5 s (22 bands, 252 irreducible k-points) on 4 vCPUs (AMD EPYC), summing to 15 s.", "Together these used 2.8 vCPU-hours."]}}